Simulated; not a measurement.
{"formula": "TiB2", "space_group": "P6/mmm", "property": "a calculation that gave no result", "of": {"calculation": "a search for hops in a learned potential", "settings": {"ion": "B", "by": "interstitial"}}, "method": {"name": "a search for hops in a learned potential, for the crystal as relaxed in r²SCAN", "program": "UPET 0.3.1, and the DFT code"}, "structure": {"cell": {"a": 3.025, "c": 3.222}, "sites": [["Ti", "1a", 0, 0, 0], ["B", "2d", "1/3", "2/3", 0.5]], "relaxed_in": "r²SCAN", "starting_structure": "a measured one from the Crystallography Open Database"}, "ground_state": {"method": "r²SCAN", "program": "dft", "energy_above_hull_meV_per_atom": 0, "magnetic_order": "none"}, "notes_on_the_results": {"notes": ["No barrier is given for interstitial B, since the search in the learned potential failed to reach the saddle of a hop that may decide the barrier, and a second search, in PET-OMat, gave no sound path either. So DFT had no sound path to calculate. The search ran in the learned potential PET-MAD, in a supercell of 81 atoms that repeats every 9.1 Å, with the crystal's lattice held. The interstitial and its saddles were then relaxed again in a cell of 243 atoms (13.3 Å), whose energies are given. The interstitial is at (0.00, 0.50, 0.00), with 4 B at 1.79 Å and 2 Ti at 1.90 Å. Energies are counted from the interstitial's lowest form. The lowest hops are one of 1.47 Å along a, with its saddle at 0.79 eV; one of 3.03 Å along a, at 0.79 eV; one in which 2 atoms move together, by 2.80 and 1.84 Å, at 0.90 eV; one in which 2 atoms move together, by 1.82 and 1.82 Å, at 0.91 eV; another in which 2 atoms move together, by 1.82 and 1.82 Å, at 0.91 eV. Of 7 candidate hops, 6 were followed to a saddle. As the potential relaxes them, without DFT, the hops that it followed to a saddle cross the crystal in the ab plane at 0.79 eV, which is at best an upper limit. That figure doesn't count as a value. Halfway along, and roughly relaxed by the potential in the smaller cell, one hop whose saddle wasn't reached lies at 0.68 eV. The search broke down there, so that is no result. Every barrier, place, length and energy here, but the perfect crystal's, comes from structures that the learned potential relaxed and DFT didn't. Fixed settings of the search for hops, unless a run says otherwise: BFGS relaxes the defect's forms to 0.015 eV/Å or for 150 steps, whichever comes first. A band starts with 5 to 9 images between its ends, and has springs of 1 eV/Å² and the improved tangent. FIRE moves it to 0.3 eV/Å or for 25 steps, and then, with its top image climbing and looser limits for the others, to 0.04 eV/Å or for 80 steps. A band that passes a resting place is split there. A top image that hasn't settled is then moved on its own, by BFGS. A hop is given up if its ends relax to other places, if over 0.12 eV/Å is left on its top image, or if an atom jumps over 2.2 Å between images. In a larger cell BFGS relaxes each form and saddle to 0.01 eV/Å or for 110 steps, with a saddle kept from moving along its band. Any band still running 120 minutes into the search is stopped, and so is any relaxation at 180 minutes. Within one search, any second potential only recalculates the energies, with no atom moved, and its figures aren't given here."]}, "run_times": {"this_calculation": ["The learned potential PET-MAD, relaxations and nudged elastic bands for an interstitial's hops (82 atoms, at least 6 paths, minima and saddles relaxed again with 244 atoms): 11 min on 16 vCPUs (AMD EPYC).", "The learned potential PET-OMat, relaxations and nudged elastic bands for an interstitial's hops (82 atoms, at least 2 paths, minima and saddles relaxed again with 244 atoms): 6.5 min on 16 vCPUs (AMD EPYC).", "Together these used 4.7 vCPU-hours."]}}